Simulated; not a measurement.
{"formula": "C18H8Cl2CuI2N2O2", "space_group": "P2_1/c", "property": "Bader charges", "method": {"name": "r²SCAN+rVV10, with Bader's analysis of the density", "program": "our DFT code", "known_error": "In our tests on over 100 crystals, our DFT code's and VASP's mean charges of an element differed by 0.01 e in the median, and by about 0.3 e at most, in perchlorates, where our DFT code's match a calculation with all the electrons."}, "notes": ["Sites are numbered by element in the order of the structure's list, and are given only where an element's atoms differ by 0.05 e or more.", "A Bader charge is not an oxidation state: in a salt it's usually smaller, and in an alloy it also counts how the atoms share the space.", "Our own script averages the atoms' charges, and gives any maximum of the density on a bond between two like atoms of a non-metal or metalloid to those atoms.", "The values leave out spin–orbit coupling.", "The remaining notes are on the crystal's structure and ground state.", "Without a U, the gap in r²SCAN+rVV10 of a compound with moments on an open d shell can be several times too narrow.", "r²SCAN+rVV10 can choose the wrong magnetic order, or give one to a crystal that really has none."], "caution": "The crystal's structure or ground state is in some doubt; see the notes after the results.", "values": {"mean_charges_e": {"N": -1.33, "H": 0.09, "Cu": 1.13, "C": 0.19, "O": -1.19, "I": 0.14, "Cl": -0.26}, "charges_of_unlike_sites_e": {"C1": 0.06, "C2": 0.05, "C3": 0.57, "C4": -0.02, "C5": 0.03, "C6": 0.79, "C7": 0.48, "C8": -0.26, "C9": 0.0}, "mean_basin_volumes_Å3": {"N": 11.8, "H": 6.4, "Cu": 11.5, "C": 9.6, "O": 15.2, "I": 46.6, "Cl": 29.2}}, "structure": {"cell": {"a": 4.787, "b": 10.76, "c": 17.489, "beta": 90.35}, "sites": [["N", "4e", 0.2406, 0.0851, 0.9272], ["H", "4e", 0.0973, 0.2361, 0.4364], ["H", "4e", 0.1072, 0.2457, 0.1943], ["H", "4e", 0.2399, 0.701, 0.7246], ["H", "4e", 0.4348, 0.1536, 0.3392], ["Cu", "2a", 0, 0, 0], ["C", "4e", 0.2167, 0.0535, 0.1939], ["C", "4e", 0.2405, 0.1749, 0.17], ["C", "4e", 0.2464, 0.2039, 0.908], ["C", "4e", 0.3835, 0.6677, 0.6815], ["C", "4e", 0.3862, 0.5407, 0.6621], ["C", "4e", 0.3889, 0.622, 0.42], ["C", "4e", 0.4196, 0.0035, 0.8944], ["C", "4e", 0.4355, 0.2087, 0.1142], ["C", "4e", 0.4356, 0.2485, 0.8536], ["O", "4e", 0.2046, 0.6466, 0.4721], ["I", "4e", 0.4672, 0.107, 0.5785], ["Cl", "4e", 0.0218, 0.5165, 0.2351]], "relaxed_in": "r²SCAN+rVV10", "starting_structure": "a measured one from the Crystallography Open Database"}, "ground_state": {"method": "r²SCAN+rVV10", "program": "our DFT code", "energy_above_hull_meV_per_atom": 321, "magnetic_order": "ferromagnetic", "kind_of_order_is_decided_in_this_method": false}, "notes_on_the_results": {"notes": ["The remaining notes are on the crystal's structure and ground state.", "Its volume ends 5% smaller than in the measured structure from which it began. The calculation leaves out thermal and zero-point expansion.", "The crystal's relaxation began in space group P2_1 with 70 atoms in the primitive cell, and ended within 0.03 Å of the higher symmetry of space group P2_1/c.", "The magnetic order is undecided, since the lowest states are too close to rank with confidence."]}, "run_times": {"this_property": ["Our DFT code, r²SCAN+rVV10 single point with Bader charges (70 atoms, 48 k-points, spin-polarised): 3.3 min on 16 vCPUs (Intel Xeon)."]}}